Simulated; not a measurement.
{"material": "CuAl on InGaP₂(001)", "family": "metallic compounds on III–V and II–VI semiconductors", "design": {"semiconductor": "InGaP2", "face": "(001)", "contact": "CuAl"}, "name": "CuAl on InGaP₂(001)", "semiconductor": "InGaP2", "semiconductor_face": "(001)", "contact": "CuAl", "contact_structure": "relaxed from COD 9017528", "contact_space_group": "C2/m", "spin": "none, so any magnetic order is left out", "terminating_element": null, "segregated_element": null, "method": "Periodic cells of alternating semiconductor and contact, each with two interfaces and its own orientation of the contact, which takes the strain. The learned potential PET-MAD chose each cell's endings and arrangement. Our DFT code then relaxed all but the semiconductor's middle in r²SCAN (PAW, 480 eV). A barrier joins r²SCAN's Fermi level to the bulk's HSE06 band edges through the electrostatic potential in that middle, with spin–orbit coupling in the valence edge. It and the interface energy are means of the cell's two interfaces. The interface energy is against the bulk semiconductor and the strained contact, whose strain energy is the learned potential's, at the chemical potentials given, and against the pure element for any added atoms. A relaxation has settled once its forces are under 0.12 eV/Å and the next step promises under 0.03 eV, or once they are under 0.35 eV/Å and two steps have gained under 0.03 eV.", "check_against_measurements": {"summary": "This method failed its comparison with measurements on such contacts. Against 47 published barriers of cleanly laid contacts on III–V crystals, nearly all pure metals and two on an antimony-covered face, it was 0.30 eV off (root mean square), and 0.19 eV too low on average. The difference between two contacts on one crystal was 0.22 eV off, which is worse than the 0.17 eV of predicting none, though the difference between two semiconductors under one metal did beat that. These compounds, the ordered alloys and interface energies are unchecked. So these values are this method's, and aren't known to be a real contact's.", "properties": {}}, "notes": ["every interface is clean and at 0 K; the search lets the outer 3 to 4 Å of each crystal mix, which for a reactive metal can take up most or all of the contact, as that may be only 11 Å thick", "the search is short and can miss the lowest arrangement, and the barriers have no image lowering or band bending", "the k-mesh is shifted to leave out the zone's centre, so states at a band's very edge aren't sampled; a negative barrier means that the Fermi level lies in the band, and its size is rough", "VASP supplied the band edges' small steps from the k-mesh to the true extrema, and the spin–orbit shift", "InGaP₂ is an ordered crystal, which stands for the alloy with equal parts"], "caution": "Some of these results are doubtful; see the notes after them.", "electron_barrier_eV": 0.66, "hole_barrier_eV": 1.08, "hse06_band_gap_eV": 1.73, "interface_energy_J_per_m2": 0.69, "values_are": "means over the cells", "cells_without_a_result": 0, "barrier_standard_error_eV": 0.07, "barrier_standard_error_is": "from the 0.14 eV by which such a contact's cells usually scatter", "chemical_potentials_against_the_elements_eV": {"In": -0.56, "Ga": -0.56, "P": -0.28, "Cu": -0.24, "Al": -0.24}, "cells": [{"contact_face": "(20-1)", "contact_strains_percent": [0.2, -1.6], "area_angstrom2": 96.1, "formula": "Al59Cu56Ga30In24P60", "electron_barrier_eV": 0.63, "hole_barrier_eV": 1.11, "interface_energy_J_per_m2": 0.59, "rough_electron_barriers_at_the_semiconductors_upper_and_lower_faces_from_the_field_in_its_middle_eV": [0.41, 0.84], "k_mesh": [4, 2, 1], "largest_force_eV_per_angstrom": 0.091, "relaxation_settled": true, "thickest_mixed_layer_angstrom": 0.0, "contact_atoms": 115, "contact_atoms_over_3.6_angstrom_from_the_semiconductors": 90, "structure_from_the_learned_potential": {"lattice_angstrom": [[8.004, 0.0, 0.0], [0.0, 12.006, 0.0], [0.002, -1.854, 43.602]], "species": ["Cu", "Cu", "Cu", "Cu", "Cu", "Cu", "Cu", "Cu", "Al", "Al", "Al", "Al", "Al", "Al", "Al", "Al", "Al", "Al", "Al", "Al", "Cu", "Cu", "Cu", "Cu", "Cu", "Cu", "Cu", "P", "P", "P", "P", "P", "P", "Ga", "Ga", "Ga", "Ga", "Ga", "Ga", "P", "P", "P", "P", "P", "P", "In", "In", "In", "In", "In", "In", "P", "P", "P", "P", "P", "P", "Ga", "Ga", "Ga", "Ga", "Ga", "Ga", "P", "P", "P", "P", "P", "P", "In", "In", "In", "In", "In", "In", "P", "P", "P", "P", "P", "P", "Ga", "Ga", "Ga", "Ga", "Ga", "Ga", "P", "P", "P", "P", "P", "P", "In", "In", "In", "In", "In", "In", "P", "P", "P", "P", "P", "P", "Ga", "Ga", "Ga", "Ga", "Ga", "Ga", "P", "P", "P", "P", "P", "P", "In", "In", "In", "In", "In", "In", "P", "P", "P", "P", "P", "P", "Ga", "Ga", "Ga", "Ga", "Ga", "Ga", "P", "P", "P", "P", "P", "P", "Al", "Al", "Al", "Al", "Al", "Al", "Al", "Cu", "Cu", "Cu", "Cu", "Cu", "Cu", "Cu", "Cu", "Cu", "Al", "Al", "Al", "Al", "Al", "Al", "Al", "Al", "Al", "Al", "Al", "Al", "Cu", "Cu", "Cu", "Cu", "Cu", "Cu", "Cu", "Cu", "Al", "Al", "Al", "Al", "Cu", "Cu", "Cu", "Cu", "Al", "Al", "Al", "Al", "Cu", "Cu", "Cu", "Cu", "Cu", "Cu", "Cu", "Cu", "Al", "Al", "Al", "Al", "Al", "Al", "Al", "Al", "Al", "Al", "Al", "Al", "Cu", "Cu", "Cu", "Cu", "Cu", "Cu", "Cu", "Cu", "Al", "Al", "Al", "Al", "Cu", "Cu", "Cu", "Cu", "Al", "Al", "Al", "Al"], "cartesian_positions_angstrom": [[3.997, 7.882, -16.896], [1.989, 1.811, -16.883], [6.01, 1.811, -16.882], [3.999, 0.132, -16.871], [8.0, 7.824, -16.85], [1.986, 6.201, -16.841], [6.012, 6.202, -16.839], [-0.003, 0.194, -16.829], [5.892, 4.002, -15.701], [2.102, 4.003, -15.698], [7.999, 10.016, -15.418], [3.998, 10.012, -15.415], [1.98, 8.085, -15.322], [6.013, 8.085, -15.322], [1.983, 11.958, -15.313], [6.014, 11.958, -15.313], [3.998, 1.932, -15.298], [3.998, 6.104, -15.288], [-0.003, 2.226, -15.292], [-0.001, 5.796, -15.282], [3.997, 4.013, -14.015], [2.0, 10.016, -13.887], [5.999, 10.016, -13.886], [5.986, 5.918, -13.881], [2.013, 5.921, -13.878], [5.985, 2.11, -13.876], [2.012, 2.11, -13.874], [8.001, 2.004, -12.786], [8.001, 6.014, -12.783], [8.002, 10.012, -12.761], [4.0, 10.012, -12.75], [4.0, 6.06, -12.711], [3.999, 1.957, -12.714], [8.006, 4.01, -11.483], [8.006, 11.997, -11.464], [8.005, 8.029, -11.462], [4.004, 8.085, -11.379], [4.004, 11.942, -11.382], [4.004, 4.008, -11.348], [1.988, 8.005, -10.115], [6.02, 8.006, -10.114], [6.02, 0.01, -10.116], [1.979, 4.007, -10.114], [1.987, 0.01, -10.117], [6.03, 4.008, -10.115], [1.99, 10.012, -8.566], [6.011, 10.013, -8.566], [1.995, 2.006, -8.565], [6.005, 2.007, -8.565], [1.996, 6.01, -8.565], [6.005, 6.01, -8.565], [8.002, 10.006, -7.01], [-0.002, 2.002, -7.012], [-0.002, 6.003, -7.012], [4.0, 10.005, -7.024], [4.0, 2.002, -7.019], [4.0, 6.002, -7.019], [0.0, 0.0, -5.714], [0.0, 4.002, -5.714], [0.0, 8.004, -5.714], [4.002, 12.006, -5.714], [4.002, 4.002, -5.714], [4.002, 8.004, -5.714], [6.003, 0.0, -4.406], [6.003, 4.002, -4.406], [6.003, 8.004, -4.406], [2.001, 12.006, -4.406], [2.001, 4.002, -4.406], [2.001, 8.004, -4.406], [6.003, 10.005, -2.857], [6.003, 2.001, -2.857], [6.003, 6.003, -2.857], [2.001, 10.005, -2.857], [2.001, 2.001, -2.857], [2.001, 6.003, -2.857], [8.004, 10.005, -1.308], [0.0, 2.001, -1.308], [0.0, 6.003, -1.308], [4.002, 10.005, -1.308], [4.002, 2.001, -1.308], [4.002, 6.003, -1.308], [0.0, 0.0, 0.0], [0.0, 4.002, 0.0], [0.0, 8.004, 0.0], [4.002, 12.006, 0.0], [4.002, 4.002, 0.0], [4.002, 8.004, 0.0], [6.003, 0.0, 1.308], [6.003, 4.002, 1.308], [6.003, 8.004, 1.308], [2.001, 12.006, 1.308], [2.001, 4.002, 1.308], [2.001, 8.004, 1.308], [6.003, 10.005, 2.857], [6.003, 2.001, 2.857], [6.003, 6.003, 2.857], [2.001, 10.005, 2.857], [2.001, 2.001, 2.857], [2.001, 6.003, 2.857], [8.004, 10.005, 4.406], [0.0, 2.001, 4.406], [0.0, 6.003, 4.406], [4.002, 10.005, 4.406], [4.002, 2.001, 4.406], [4.002, 6.003, 4.406], [0.0, 0.0, 5.714], [0.0, 4.002, 5.714], [0.0, 8.004, 5.714], [4.002, 12.006, 5.714], [4.002, 4.002, 5.714], [4.002, 8.004, 5.714], [6.004, -0.031, 7.021], [6.007, 3.992, 7.036], [6.003, 8.027, 7.024], [2.002, 11.975, 7.021], [1.998, 3.992, 7.035], [2.002, 8.027, 7.024], [6.011, 6.024, 8.533], [1.986, 6.024, 8.533], [6.01, 1.964, 8.543], [1.988, 1.964, 8.542], [2.011, 10.005, 8.61], [5.99, 10.005, 8.61], [3.998, 6.051, 10.075], [3.999, 1.909, 10.093], [8.0, 6.069, 10.115], [8.001, 1.904, 10.127], [8.003, 10.006, 10.16], [4.001, 10.002, 10.199], [3.996, 3.985, 11.164], [8.0, 3.991, 11.219], [-0.001, 8.052, 11.512], [4.002, 7.986, 11.506], [8.001, 11.939, 11.544], [4.0, 11.992, 11.547], [2.015, 3.983, 12.592], [5.979, 3.984, 12.593], [6.01, 7.977, 12.833], [1.995, 7.975, 12.83], [6.013, 11.986, 12.894], [1.988, 11.986, 12.894], [6.112, 2.094, 14.052], [1.881, 2.094, 14.053], [1.886, 5.876, 14.056], [6.114, 5.876, 14.058], [2.726, 9.959, 14.113], [5.276, 9.961, 14.117], [3.994, 3.992, 14.257], [7.997, 3.984, 14.254], [6.026, 7.885, 15.39], [1.968, 7.886, 15.389], [1.986, 0.068, 15.439], [6.013, 0.068, 15.441], [3.999, 1.91, 15.455], [3.999, 6.055, 15.488], [-0.001, 6.102, 15.563], [8.0, 1.853, 15.569], [1.966, 10.036, 16.73], [6.03, 10.036, 16.733], [8.001, 4.085, 16.813], [3.998, 8.088, 16.793], [8.001, 8.061, 16.875], [3.999, 4.119, 16.943], [2.022, 2.047, 16.905], [5.977, 2.046, 16.906], [3.997, 11.981, 17.077], [6.0, 6.033, 17.154], [8.0, -0.021, 17.124], [1.997, 6.034, 17.156], [8.0, 9.901, 18.4], [3.998, 9.9, 18.376], [1.991, 3.894, 18.469], [6.006, 3.895, 18.468], [2.004, 8.275, 18.477], [5.993, 8.275, 18.477], [4.0, 2.219, 18.448], [8.002, 2.242, 18.418], [2.001, 10.615, 19.72], [5.998, 10.615, 19.72], [4.0, 4.611, 19.78], [8.002, 4.616, 19.762], [1.999, 6.072, 19.773], [5.998, 6.072, 19.772], [3.998, 0.054, 19.736], [8.0, 0.06, 19.737], [8.002, 7.521, 19.77], [4.0, 7.519, 19.757], [1.997, 1.504, 19.789], [6.004, 1.504, 19.789], [8.001, 9.856, 21.046], [3.999, 9.854, 21.038], [1.998, 3.861, 21.086], [6.001, 3.861, 21.086], [1.999, 8.23, 21.116], [6.0, 8.23, 21.116], [4.0, 2.226, 21.108], [8.002, 2.23, 21.101], [3.998, 0.116, 22.322], [8.0, 0.117, 22.319], [5.999, 6.142, 22.358], [1.997, 6.143, 22.359], [2.001, 10.11, 22.576], [6.0, 10.11, 22.577], [4.001, 4.113, 22.583], [8.003, 4.121, 22.572], [8.0, 8.098, 22.818], [3.998, 8.095, 22.804], [1.994, 2.086, 22.816], [6.003, 2.086, 22.816], [2.002, 11.994, 24.04], [5.998, 11.994, 24.04], [3.999, 5.998, 24.065], [8.001, 5.998, 24.062], [4.0, 10.367, 24.092], [8.002, 10.369, 24.088], [6.0, 4.365, 24.075], [2.0, 4.365, 24.075], [4.001, 0.702, 25.388], [8.003, 0.718, 25.349], [6.01, 6.701, 25.383], [1.988, 6.701, 25.382], [3.998, 8.168, 25.393], [8.001, 8.167, 25.423], [5.99, 2.165, 25.382], [2.011, 2.165, 25.382], [1.99, 9.627, 25.4], [6.012, 9.628, 25.402], [4.001, 3.626, 25.426], [8.003, 3.613, 25.388]]}, "structure_relaxed_in_r2scan": {"lattice_angstrom": [[8.004, 0.0, 0.0], [0.0, 12.006, 0.0], [0.003, -1.838, 43.621]], "species": ["Cu", "Cu", "Cu", "Cu", "Cu", "Cu", "Cu", "Cu", "Al", "Al", "Al", "Al", "Al", "Al", "Al", "Al", "Al", "Al", "Al", "Al", "Cu", "Cu", "Cu", "Cu", "Cu", "Cu", "Cu", "P", "P", "P", "P", "P", "P", "Ga", "Ga", "Ga", "Ga", "Ga", "Ga", "P", "P", "P", "P", "P", "P", "In", "In", "In", "In", "In", "In", "P", "P", "P", "P", "P", "P", "Ga", "Ga", "Ga", "Ga", "Ga", "Ga", "P", "P", "P", "P", "P", "P", "In", "In", "In", "In", "In", "In", "P", "P", "P", "P", "P", "P", "Ga", "Ga", "Ga", "Ga", "Ga", "Ga", "P", "P", "P", "P", "P", "P", "In", "In", "In", "In", "In", "In", "P", "P", "P", "P", "P", "P", "Ga", "Ga", "Ga", "Ga", "Ga", "Ga", "P", "P", "P", "P", "P", "P", "In", "In", "In", "In", "In", "In", "P", "P", "P", "P", "P", "P", "Ga", "Ga", "Ga", "Ga", "Ga", "Ga", "P", "P", "P", "P", "P", "P", "Al", "Al", "Al", "Al", "Al", "Al", "Al", "Cu", "Cu", "Cu", "Cu", "Cu", "Cu", "Cu", "Cu", "Cu", "Al", "Al", "Al", "Al", "Al", "Al", "Al", "Al", "Al", "Al", "Al", "Al", "Cu", "Cu", "Cu", "Cu", "Cu", "Cu", "Cu", "Cu", "Al", "Al", "Al", "Al", "Cu", "Cu", "Cu", "Cu", "Al", "Al", "Al", "Al", "Cu", "Cu", "Cu", "Cu", "Cu", "Cu", "Cu", "Cu", "Al", "Al", "Al", "Al", "Al", "Al", "Al", "Al", "Al", "Al", "Al", "Al", "Cu", "Cu", "Cu", "Cu", "Cu", "Cu", "Cu", "Cu", "Al", "Al", "Al", "Al", "Cu", "Cu", "Cu", "Cu", "Al", "Al", "Al", "Al"], "cartesian_positions_angstrom": [[4.002, 7.887, -16.886], [1.988, 1.813, -16.889], [6.016, 1.813, -16.889], [4.002, 0.11, -16.849], [8.004, 7.818, -16.827], [1.987, 6.182, -16.852], [6.017, 6.181, -16.852], [-0.0, 0.182, -16.802], [5.906, 4.001, -15.689], [2.098, 4.001, -15.689], [8.004, 10.003, -15.448], [4.002, 9.998, -15.454], [1.986, 8.049, -15.304], [6.018, 8.049, -15.304], [1.987, 11.984, -15.281], [6.016, 11.984, -15.281], [4.002, 1.944, -15.319], [4.002, 6.101, -15.296], [0.0, 2.261, -15.31], [0.001, 5.754, -15.295], [4.002, 4.012, -14.02], [2.002, 10.008, -13.907], [6.003, 10.007, -13.907], [5.987, 5.886, -13.879], [2.018, 5.886, -13.878], [5.987, 2.153, -13.865], [2.018, 2.153, -13.864], [8.004, 2.011, -12.789], [8.004, 5.997, -12.789], [8.005, 10.017, -12.796], [4.003, 10.02, -12.793], [4.003, 6.043, -12.709], [4.002, 1.968, -12.717], [8.006, 4.007, -11.482], [8.005, 12.0, -11.488], [8.005, 8.021, -11.496], [4.004, 8.082, -11.412], [4.003, 11.944, -11.403], [4.004, 4.015, -11.338], [1.987, 8.008, -10.136], [6.02, 8.008, -10.136], [6.02, 0.008, -10.13], [1.976, 4.004, -10.107], [1.987, 0.008, -10.13], [6.032, 4.004, -10.107], [1.993, 10.008, -8.583], [6.012, 10.008, -8.583], [1.998, 1.996, -8.569], [6.007, 1.997, -8.569], [1.999, 6.017, -8.574], [6.007, 6.017, -8.574], [8.004, 10.006, -7.017], [0.0, 2.0, -7.012], [0.001, 6.006, -7.015], [4.003, 10.006, -7.028], [4.003, 2.001, -7.018], [4.003, 6.004, -7.021], [0.0, 0.0, -5.714], [0.0, 4.002, -5.714], [0.0, 8.004, -5.714], [4.002, 12.006, -5.714], [4.002, 4.002, -5.714], [4.002, 8.004, -5.714], [6.003, 0.0, -4.406], [6.003, 4.002, -4.406], [6.003, 8.004, -4.406], [2.001, 12.006, -4.406], [2.001, 4.002, -4.406], [2.001, 8.004, -4.406], [6.003, 10.005, -2.857], [6.003, 2.001, -2.857], [6.003, 6.003, -2.857], [2.001, 10.005, -2.857], [2.001, 2.001, -2.857], [2.001, 6.003, -2.857], [8.004, 10.005, -1.308], [0.0, 2.001, -1.308], [0.0, 6.003, -1.308], [4.002, 10.005, -1.308], [4.002, 2.001, -1.308], [4.002, 6.003, -1.308], [0.0, 0.0, 0.0], [0.0, 4.002, 0.0], [0.0, 8.004, 0.0], [4.002, 12.006, 0.0], [4.002, 4.002, 0.0], [4.002, 8.004, 0.0], [6.003, 0.0, 1.308], [6.003, 4.002, 1.308], [6.003, 8.004, 1.308], [2.001, 12.006, 1.308], [2.001, 4.002, 1.308], [2.001, 8.004, 1.308], [6.003, 10.005, 2.857], [6.003, 2.001, 2.857], [6.003, 6.003, 2.857], [2.001, 10.005, 2.857], [2.001, 2.001, 2.857], [2.001, 6.003, 2.857], [8.004, 10.005, 4.406], [0.0, 2.001, 4.406], [0.0, 6.003, 4.406], [4.002, 10.005, 4.406], [4.002, 2.001, 4.406], [4.002, 6.003, 4.406], [0.0, 0.0, 5.714], [0.0, 4.002, 5.714], [0.0, 8.004, 5.714], [4.002, 12.006, 5.714], [4.002, 4.002, 5.714], [4.002, 8.004, 5.714], [6.002, -0.034, 7.016], [6.006, 3.991, 7.028], [6.002, 8.031, 7.018], [2.002, 11.972, 7.016], [1.998, 3.991, 7.028], [2.002, 8.031, 7.018], [6.011, 6.024, 8.531], [1.993, 6.023, 8.532], [6.009, 1.96, 8.544], [1.995, 1.96, 8.544], [2.015, 10.003, 8.618], [5.989, 10.003, 8.618], [4.002, 6.047, 10.066], [4.002, 1.905, 10.09], [8.004, 6.081, 10.093], [8.004, 1.89, 10.109], [8.005, 10.0, 10.157], [4.002, 9.995, 10.197], [4.005, 3.981, 11.18], [8.007, 3.99, 11.17], [0.002, 8.047, 11.524], [4.005, 7.978, 11.511], [8.006, 11.929, 11.554], [4.005, 11.98, 11.558], [1.992, 3.984, 12.581], [6.019, 3.985, 12.581], [6.008, 7.968, 12.831], [2.002, 7.968, 12.83], [6.017, 11.982, 12.89], [1.992, 11.982, 12.889], [6.101, 2.093, 14.053], [1.906, 2.092, 14.053], [1.912, 5.872, 14.07], [6.096, 5.872, 14.071], [2.723, 9.956, 14.126], [5.287, 9.956, 14.125], [4.003, 3.997, 14.326], [8.004, 3.984, 14.313], [6.038, 7.906, 15.377], [1.97, 7.906, 15.376], [1.986, 0.081, 15.441], [6.023, 0.081, 15.441], [4.004, 1.928, 15.481], [4.004, 6.061, 15.505], [0.003, 6.122, 15.558], [8.006, 1.856, 15.569], [1.987, 10.037, 16.75], [6.021, 10.037, 16.75], [8.007, 4.104, 16.834], [4.004, 8.089, 16.812], [8.007, 8.075, 16.88], [4.004, 4.138, 16.977], [2.021, 2.062, 16.903], [5.988, 2.062, 16.903], [4.004, 11.957, 17.048], [6.011, 6.035, 17.129], [8.007, -0.042, 17.1], [1.998, 6.035, 17.129], [8.006, 9.909, 18.404], [4.004, 9.907, 18.381], [1.996, 3.912, 18.489], [6.013, 3.912, 18.49], [2.01, 8.257, 18.504], [5.998, 8.257, 18.504], [4.004, 2.194, 18.432], [8.007, 2.226, 18.412], [2.005, 10.624, 19.714], [6.003, 10.624, 19.714], [4.004, 4.604, 19.783], [8.007, 4.603, 19.758], [2.003, 6.077, 19.781], [6.006, 6.077, 19.781], [4.004, 0.066, 19.733], [8.007, 0.068, 19.733], [8.007, 7.528, 19.79], [4.004, 7.526, 19.783], [2.001, 1.52, 19.799], [6.008, 1.52, 19.799], [8.007, 9.881, 21.042], [4.005, 9.878, 21.022], [2.002, 3.88, 21.1], [6.007, 3.88, 21.1], [2.004, 8.233, 21.12], [6.005, 8.233, 21.12], [4.004, 2.221, 21.124], [8.007, 2.223, 21.118], [4.004, 0.128, 22.346], [8.006, 0.133, 22.342], [6.0, 6.163, 22.392], [2.009, 6.163, 22.392], [2.008, 10.112, 22.593], [6.001, 10.112, 22.593], [4.005, 4.109, 22.608], [8.007, 4.124, 22.586], [8.006, 8.108, 22.82], [4.004, 8.108, 22.807], [2.001, 2.081, 22.822], [6.008, 2.081, 22.822], [2.007, 12.006, 24.034], [6.002, 12.007, 24.034], [4.005, 6.016, 24.059], [8.007, 6.014, 24.063], [4.005, 10.359, 24.116], [8.007, 10.36, 24.107], [6.005, 4.345, 24.077], [2.004, 4.345, 24.076], [4.005, 0.684, 25.414], [8.007, 0.693, 25.371], [6.018, 6.676, 25.433], [1.991, 6.676, 25.433], [4.005, 8.17, 25.408], [8.007, 8.169, 25.44], [5.997, 2.168, 25.4], [2.014, 2.168, 25.4], [1.992, 9.65, 25.446], [6.018, 9.65, 25.447], [4.005, 3.637, 25.468], [8.007, 3.627, 25.421]]}}, {"contact_face": "(001)", "contact_strains_percent": [0.2, -1.6], "area_angstrom2": 96.1, "formula": "Al47Cu45Ga30In24P60", "electron_barrier_eV": 0.79, "hole_barrier_eV": 0.94, "interface_energy_J_per_m2": 0.62, "rough_electron_barriers_at_the_semiconductors_upper_and_lower_faces_from_the_field_in_its_middle_eV": [0.74, 0.85], "k_mesh": [4, 2, 1], "largest_force_eV_per_angstrom": 0.084, "relaxation_settled": true, "thickest_mixed_layer_angstrom": 0.0, "contact_atoms": 92, "contact_atoms_over_3.6_angstrom_from_the_semiconductors": 70, "structure_from_the_learned_potential": {"lattice_angstrom": [[8.004, 0.0, 0.0], [0.0, 12.006, 0.0], [4.004, -6.025, 40.419]], "species": ["Cu", "Cu", "Cu", "Cu", "Al", "Al", "Al", "Al", "Cu", "Cu", "Cu", "Cu", "Cu", "Cu", "Cu", "Cu", "Al", "Al", "Al", "Al", "Cu", "Al", "Al", "Al", "Al", "Cu", "Cu", "P", "P", "P", "P", "P", "P", "Ga", "Ga", "Ga", "Ga", "Ga", "Ga", "P", "P", "P", "P", "P", "P", "In", "In", "In", "In", "In", "In", "P", "P", "P", "P", "P", "P", "Ga", "Ga", "Ga", "Ga", "Ga", "Ga", "P", "P", "P", "P", "P", "P", "In", "In", "In", "In", "In", "In", "P", "P", "P", "P", "P", "P", "Ga", "Ga", "Ga", "Ga", "Ga", "Ga", "P", "P", "P", "P", "P", "P", "In", "In", "In", "In", "In", "In", "P", "P", "P", "P", "P", "P", "Ga", "Ga", "Ga", "Ga", "Ga", "Ga", "P", "P", "P", "P", "P", "P", "In", "In", "In", "In", "In", "In", "P", "P", "P", "P", "P", "P", "Ga", "Ga", "Ga", "Ga", "Ga", "Ga", "P", "P", "P", "P", "P", "P", "Cu", "Cu", "Al", "Al", "Al", "Al", "Al", "Al", "Al", "Cu", "Cu", "Cu", "Cu", "Al", "Al", "Al", "Al", "Cu", "Cu", "Al", "Al", "Al", "Al", "Cu", "Cu", "Cu", "Cu", "Cu", "Cu", "Al", "Al", "Al", "Al", "Cu", "Cu", "Cu", "Cu", "Cu", "Cu", "Cu", "Cu", "Al", "Al", "Al", "Al", "Al", "Al", "Al", "Al", "Cu", "Cu", "Cu", "Cu", "Al", "Al", "Al", "Al", "Al", "Al", "Al", "Al", "Cu", "Cu", "Cu", "Cu"], "cartesian_positions_angstrom": [[-0.002, 0.238, -17.088], [4.0, 0.313, -16.916], [6.0, 6.309, -16.758], [2.0, 6.309, -16.758], [1.962, 1.736, -16.648], [6.035, 1.735, -16.647], [-0.001, 7.754, -16.448], [4.0, 7.76, -16.436], [-0.004, 3.274, -16.454], [3.998, 3.204, -16.408], [1.998, 9.164, -16.161], [6.001, 9.163, -16.161], [6.004, 11.655, -15.556], [1.998, 11.656, -15.556], [3.998, 5.584, -15.314], [-0.003, 5.582, -15.315], [5.998, 4.143, -15.332], [1.997, 4.142, -15.333], [3.999, 10.353, -15.128], [-0.003, 10.329, -15.116], [8.002, 1.038, -14.878], [5.998, 6.988, -14.28], [2.002, 6.988, -14.279], [2.132, 1.835, -13.987], [5.868, 1.836, -13.985], [2.001, 9.818, -13.754], [5.995, 9.817, -13.754], [8.003, 6.179, -12.968], [4.002, 6.153, -12.96], [-0.003, 1.945, -12.717], [3.999, 10.014, -12.667], [-0.003, 10.008, -12.666], [3.999, 1.932, -12.588], [8.008, 4.122, -11.596], [4.005, 4.112, -11.533], [4.007, 8.022, -11.417], [0.005, 8.03, -11.403], [8.005, 11.986, -11.36], [4.002, 11.946, -11.298], [6.019, 4.058, -10.231], [1.991, 4.059, -10.23], [2.008, 7.976, -10.109], [6.005, 7.975, -10.108], [1.988, 11.996, -10.046], [6.018, 11.996, -10.046], [6.005, 2.054, -8.604], [1.998, 2.055, -8.604], [1.995, 5.989, -8.568], [6.006, 5.987, -8.568], [6.005, 9.978, -8.541], [1.997, 9.979, -8.541], [8.003, 9.992, -7.001], [-0.001, 2.024, -7.042], [-0.002, 5.994, -7.019], [4.001, 9.995, -7.006], [4.001, 2.025, -7.046], [4.0, 5.991, -7.027], [0.0, 0.0, -5.714], [0.0, 4.002, -5.714], [0.0, 8.004, -5.714], [4.002, 12.006, -5.714], [4.002, 4.002, -5.714], [4.002, 8.004, -5.714], [6.003, 0.0, -4.406], [6.003, 4.002, -4.406], [6.003, 8.004, -4.406], [2.001, 12.006, -4.406], [2.001, 4.002, -4.406], [2.001, 8.004, -4.406], [6.003, 10.005, -2.857], [6.003, 2.001, -2.857], [6.003, 6.003, -2.857], [2.001, 10.005, -2.857], [2.001, 2.001, -2.857], [2.001, 6.003, -2.857], [8.004, 10.005, -1.308], [0.0, 2.001, -1.308], [0.0, 6.003, -1.308], [4.002, 10.005, -1.308], [4.002, 2.001, -1.308], [4.002, 6.003, -1.308], [0.0, 0.0, 0.0], [0.0, 4.002, 0.0], [0.0, 8.004, 0.0], [4.002, 12.006, 0.0], [4.002, 4.002, 0.0], [4.002, 8.004, 0.0], [6.003, 0.0, 1.308], [6.003, 4.002, 1.308], [6.003, 8.004, 1.308], [2.001, 12.006, 1.308], [2.001, 4.002, 1.308], [2.001, 8.004, 1.308], [6.003, 10.005, 2.857], [6.003, 2.001, 2.857], [6.003, 6.003, 2.857], [2.001, 10.005, 2.857], [2.001, 2.001, 2.857], [2.001, 6.003, 2.857], [8.004, 10.005, 4.406], [0.0, 2.001, 4.406], [0.0, 6.003, 4.406], [4.002, 10.005, 4.406], [4.002, 2.001, 4.406], [4.002, 6.003, 4.406], [0.0, 0.0, 5.714], [0.0, 4.002, 5.714], [0.0, 8.004, 5.714], [4.002, 12.006, 5.714], [4.002, 4.002, 5.714], [4.002, 8.004, 5.714], [6.0, -0.032, 7.036], [6.004, 4.026, 7.018], [6.003, 7.997, 7.015], [2.005, 11.974, 7.035], [2.001, 4.026, 7.018], [2.002, 7.997, 7.015], [2.006, 2.007, 8.521], [5.995, 2.008, 8.521], [2.006, 9.965, 8.593], [5.993, 9.965, 8.593], [1.991, 6.021, 8.591], [6.009, 6.021, 8.592], [8.003, 2.023, 10.052], [4.0, 2.042, 10.08], [3.999, 6.036, 10.138], [8.002, 9.92, 10.15], [8.002, 6.027, 10.164], [4.0, 9.914, 10.18], [8.001, 12.0, 11.254], [3.998, 0.001, 11.273], [0.002, 3.991, 11.404], [4.002, 4.047, 11.415], [8.001, 7.976, 11.585], [3.998, 7.933, 11.61], [1.995, 0.023, 12.672], [6.005, 0.016, 12.673], [2.003, 4.008, 12.715], [6.004, 4.001, 12.712], [6.005, 7.937, 12.963], [1.991, 7.941, 12.965], [5.916, 10.098, 13.896], [2.065, 10.104, 13.899], [5.971, 2.057, 14.068], [2.024, 2.062, 14.07], [6.511, 5.805, 14.213], [1.479, 5.809, 14.214], [7.997, 11.846, 14.388], [3.994, 11.66, 14.571], [7.998, 9.322, 15.044], [5.932, 8.027, 15.34], [2.062, 8.032, 15.343], [8.001, 1.95, 15.499], [3.999, 1.922, 15.512], [8.0, 4.335, 16.012], [3.996, 4.303, 16.029], [5.865, 10.439, 16.3], [2.126, 10.442, 16.303], [5.961, 5.808, 16.677], [2.037, 5.808, 16.679], [1.993, 1.376, 16.794], [6.006, 1.375, 16.794], [8.001, 7.235, 16.684], [3.999, 7.308, 16.694], [8.0, 11.902, 16.974], [3.998, 11.952, 17.097], [3.999, 2.363, 17.986], [5.982, 8.301, 17.828], [8.001, 2.36, 17.974], [2.017, 8.299, 17.828], [3.998, 9.853, 18.235], [5.994, 3.85, 18.11], [8.001, 9.836, 18.099], [2.003, 3.849, 18.111], [3.999, 5.312, 18.389], [6.011, 11.381, 18.571], [8.001, 5.302, 18.363], [1.987, 11.382, 18.573], [4.0, 7.775, 19.362], [6.007, 1.848, 19.512], [8.002, 7.794, 19.333], [1.993, 1.848, 19.512], [4.001, 0.361, 19.754], [6.005, 6.298, 19.551], [8.002, 0.342, 19.729], [1.997, 6.298, 19.552], [3.998, 3.368, 20.218], [6.027, 9.338, 20.099], [8.0, 3.378, 20.211], [1.969, 9.338, 20.1], [6.011, 11.822, 21.083], [8.002, 5.785, 20.908], [1.989, 11.822, 21.083], [4.0, 5.771, 20.906], [6.002, 2.227, 21.935], [8.001, 8.186, 21.775], [1.995, 2.227, 21.935], [3.999, 8.219, 21.746], [6.027, 5.24, 22.259], [8.003, 11.259, 22.458], [1.976, 5.24, 22.259], [4.001, 11.286, 22.427], [6.004, 9.742, 22.463], [8.003, 3.763, 22.648], [1.998, 9.742, 22.464], [4.001, 3.759, 22.646]]}, "structure_relaxed_in_r2scan": {"lattice_angstrom": [[8.004, 0.0, 0.0], [0.0, 12.006, 0.0], [4.0, -6.0, 40.482]], "species": ["Cu", "Cu", "Cu", "Cu", "Al", "Al", "Al", "Al", "Cu", "Cu", "Cu", "Cu", "Cu", "Cu", "Cu", "Cu", "Al", "Al", "Al", "Al", "Cu", "Al", "Al", "Al", "Al", "Cu", "Cu", "P", "P", "P", "P", "P", "P", "Ga", "Ga", "Ga", "Ga", "Ga", "Ga", "P", "P", "P", "P", "P", "P", "In", "In", "In", "In", "In", "In", "P", "P", "P", "P", "P", "P", "Ga", "Ga", "Ga", "Ga", "Ga", "Ga", "P", "P", "P", "P", "P", "P", "In", "In", "In", "In", "In", "In", "P", "P", "P", "P", "P", "P", "Ga", "Ga", "Ga", "Ga", "Ga", "Ga", "P", "P", "P", "P", "P", "P", "In", "In", "In", "In", "In", "In", "P", "P", "P", "P", "P", "P", "Ga", "Ga", "Ga", "Ga", "Ga", "Ga", "P", "P", "P", "P", "P", "P", "In", "In", "In", "In", "In", "In", "P", "P", "P", "P", "P", "P", "Ga", "Ga", "Ga", "Ga", "Ga", "Ga", "P", "P", "P", "P", "P", "P", "Cu", "Cu", "Al", "Al", "Al", "Al", "Al", "Al", "Al", "Cu", "Cu", "Cu", "Cu", "Al", "Al", "Al", "Al", "Cu", "Cu", "Al", "Al", "Al", "Al", "Cu", "Cu", "Cu", "Cu", "Cu", "Cu", "Al", "Al", "Al", "Al", "Cu", "Cu", "Cu", "Cu", "Cu", "Cu", "Cu", "Cu", "Al", "Al", "Al", "Al", "Al", "Al", "Al", "Al", "Cu", "Cu", "Cu", "Cu", "Al", "Al", "Al", "Al", "Al", "Al", "Al", "Al", "Cu", "Cu", "Cu", "Cu"], "cartesian_positions_angstrom": [[-0.002, 0.227, -17.125], [4.0, 0.301, -16.934], [6.001, 6.319, -16.779], [1.998, 6.319, -16.779], [1.965, 1.738, -16.659], [6.034, 1.738, -16.659], [-0.002, 7.768, -16.484], [4.0, 7.783, -16.459], [-0.003, 3.28, -16.464], [3.999, 3.215, -16.426], [1.997, 9.231, -16.236], [6.002, 9.23, -16.236], [5.997, 11.681, -15.513], [2.003, 11.682, -15.513], [3.999, 5.606, -15.305], [-0.003, 5.605, -15.302], [5.999, 4.138, -15.357], [1.999, 4.138, -15.358], [4.0, 10.356, -15.14], [-0.002, 10.35, -15.122], [8.002, 1.054, -14.906], [5.998, 7.023, -14.28], [2.002, 7.023, -14.28], [2.125, 1.804, -13.98], [5.876, 1.805, -13.98], [2.003, 9.75, -13.794], [5.997, 9.75, -13.794], [8.002, 6.171, -12.965], [4.0, 6.152, -12.961], [-0.002, 1.94, -12.719], [4.0, 9.985, -12.674], [-0.002, 9.969, -12.669], [4.0, 1.93, -12.594], [8.004, 4.11, -11.595], [4.002, 4.101, -11.533], [4.0, 8.018, -11.408], [-0.002, 8.021, -11.389], [8.004, 11.961, -11.368], [4.001, 11.927, -11.313], [6.017, 4.054, -10.223], [1.988, 4.055, -10.222], [2.003, 7.971, -10.096], [5.998, 7.971, -10.096], [1.988, 11.988, -10.053], [6.014, 11.988, -10.053], [6.005, 2.05, -8.612], [1.999, 2.05, -8.612], [1.997, 5.979, -8.565], [6.006, 5.978, -8.565], [6.006, 9.975, -8.545], [1.997, 9.975, -8.545], [8.003, 9.996, -7.001], [-0.0, 2.021, -7.041], [-0.001, 5.995, -7.015], [4.002, 9.998, -7.006], [4.002, 2.022, -7.045], [4.001, 5.992, -7.02], [0.0, 0.0, -5.714], [0.0, 4.002, -5.714], [0.0, 8.004, -5.714], [4.002, 12.006, -5.714], [4.002, 4.002, -5.714], [4.002, 8.004, -5.714], [6.003, 0.0, -4.406], [6.003, 4.002, -4.406], [6.003, 8.004, -4.406], [2.001, 12.006, -4.406], [2.001, 4.002, -4.406], [2.001, 8.004, -4.406], [6.003, 10.005, -2.857], [6.003, 2.001, -2.857], [6.003, 6.003, -2.857], [2.001, 10.005, -2.857], [2.001, 2.001, -2.857], [2.001, 6.003, -2.857], [8.004, 10.005, -1.308], [0.0, 2.001, -1.308], [0.0, 6.003, -1.308], [4.002, 10.005, -1.308], [4.002, 2.001, -1.308], [4.002, 6.003, -1.308], [0.0, 0.0, 0.0], [0.0, 4.002, 0.0], [0.0, 8.004, 0.0], [4.002, 12.006, 0.0], [4.002, 4.002, 0.0], [4.002, 8.004, 0.0], [6.003, 0.0, 1.308], [6.003, 4.002, 1.308], [6.003, 8.004, 1.308], [2.001, 12.006, 1.308], [2.001, 4.002, 1.308], [2.001, 8.004, 1.308], [6.003, 10.005, 2.857], [6.003, 2.001, 2.857], [6.003, 6.003, 2.857], [2.001, 10.005, 2.857], [2.001, 2.001, 2.857], [2.001, 6.003, 2.857], [8.004, 10.005, 4.406], [0.0, 2.001, 4.406], [0.0, 6.003, 4.406], [4.002, 10.005, 4.406], [4.002, 2.001, 4.406], [4.002, 6.003, 4.406], [0.0, 0.0, 5.714], [0.0, 4.002, 5.714], [0.0, 8.004, 5.714], [4.002, 12.006, 5.714], [4.002, 4.002, 5.714], [4.002, 8.004, 5.714], [5.998, -0.028, 7.029], [6.002, 4.032, 7.01], [6.002, 7.995, 7.013], [2.005, 11.978, 7.029], [2.002, 4.032, 7.01], [2.002, 7.995, 7.013], [2.008, 2.014, 8.509], [5.992, 2.014, 8.509], [2.006, 9.966, 8.59], [5.992, 9.966, 8.59], [1.988, 6.019, 8.592], [6.011, 6.019, 8.592], [8.002, 2.037, 10.022], [3.999, 2.053, 10.063], [4.0, 6.028, 10.124], [8.001, 9.925, 10.137], [8.002, 6.031, 10.149], [3.999, 9.905, 10.173], [7.999, 12.018, 11.22], [3.997, 0.007, 11.241], [-0.003, 3.995, 11.39], [3.999, 4.045, 11.417], [8.0, 7.972, 11.581], [3.998, 7.912, 11.606], [1.988, 0.055, 12.648], [6.005, 0.054, 12.648], [1.994, 4.009, 12.71], [6.003, 4.007, 12.71], [6.007, 7.95, 12.947], [1.988, 7.951, 12.947], [6.02, 10.136, 13.903], [1.975, 10.136, 13.902], [5.973, 2.07, 14.074], [2.021, 2.071, 14.074], [6.476, 5.813, 14.204], [1.516, 5.814, 14.204], [7.999, 11.869, 14.374], [3.997, 11.623, 14.645], [7.999, 9.442, 15.266], [5.976, 8.027, 15.331], [2.016, 8.027, 15.332], [7.999, 1.946, 15.514], [3.997, 1.913, 15.516], [7.999, 4.325, 16.008], [3.996, 4.298, 16.027], [5.795, 10.395, 16.345], [2.198, 10.395, 16.345], [5.948, 5.798, 16.653], [2.045, 5.798, 16.653], [1.989, 1.325, 16.775], [6.005, 1.325, 16.775], [7.998, 7.206, 16.7], [3.997, 7.346, 16.675], [7.999, 11.83, 16.895], [3.997, 11.935, 17.126], [3.997, 2.321, 17.979], [5.974, 8.267, 17.851], [7.999, 2.307, 17.969], [2.02, 8.266, 17.851], [3.997, 9.856, 18.323], [5.985, 3.84, 18.096], [7.999, 9.83, 18.139], [2.009, 3.84, 18.096], [3.997, 5.34, 18.402], [6.017, 11.388, 18.624], [7.999, 5.292, 18.378], [1.977, 11.388, 18.625], [3.997, 7.768, 19.419], [6.003, 1.842, 19.546], [7.999, 7.783, 19.376], [1.991, 1.842, 19.546], [3.997, 0.357, 19.778], [6.003, 6.311, 19.581], [7.999, 0.335, 19.747], [1.991, 6.312, 19.581], [3.997, 3.362, 20.201], [6.04, 9.33, 20.137], [7.999, 3.368, 20.192], [1.954, 9.33, 20.138], [6.011, 11.836, 21.134], [7.999, 5.777, 20.934], [1.982, 11.836, 21.134], [3.997, 5.767, 20.93], [5.999, 2.25, 21.955], [7.999, 8.191, 21.81], [1.995, 2.25, 21.955], [3.997, 8.239, 21.787], [6.026, 5.28, 22.339], [7.999, 11.277, 22.536], [1.968, 5.28, 22.338], [3.997, 11.295, 22.499], [5.999, 9.756, 22.5], [7.999, 3.782, 22.608], [1.995, 9.756, 22.5], [3.997, 3.784, 22.625]]}}, {"contact_face": "(111)", "contact_strains_percent": [0.8, -0.8], "area_angstrom2": 96.1, "formula": "Al40Cu38Ga30In24P60", "electron_barrier_eV": 0.56, "hole_barrier_eV": 1.18, "interface_energy_J_per_m2": 0.74, "rough_electron_barriers_at_the_semiconductors_upper_and_lower_faces_from_the_field_in_its_middle_eV": [0.66, 0.45], "k_mesh": [4, 2, 1], "largest_force_eV_per_angstrom": 0.072, "relaxation_settled": true, "thickest_mixed_layer_angstrom": 0.0, "contact_atoms": 78, "contact_atoms_over_3.6_angstrom_from_the_semiconductors": 50, "structure_from_the_learned_potential": {"lattice_angstrom": [[-8.004, 0.0, 0.0], [-4.002, -12.006, 0.0], [-2.035, -3.915, 38.355]], "species": ["Al", "Al", "Cu", "Al", "Al", "Al", "Al", "Cu", "Al", "Al", "Cu", "Cu", "Cu", "Cu", "Cu", "Cu", "Cu", "Cu", "Al", "Al", "Al", "Al", "Al", "Al", "Al", "Cu", "Al", "P", "P", "P", "P", "P", "P", "Ga", "Ga", "Ga", "Ga", "Ga", "Ga", "P", "P", "P", "P", "P", "P", "In", "In", "In", "In", "In", "In", "P", "P", "P", "P", "P", "P", "Ga", "Ga", "Ga", "Ga", "Ga", "Ga", "P", "P", "P", "P", "P", "P", "In", "In", "In", "In", "In", "In", "P", "P", "P", "P", "P", "P", "Ga", "Ga", "Ga", "Ga", "Ga", "Ga", "P", "P", "P", "P", "P", "P", "In", "In", "In", "In", "In", "In", "P", "P", "P", "P", "P", "P", "Ga", "Ga", "Ga", "Ga", "Ga", "Ga", "P", "P", "P", "P", "P", "P", "In", "In", "In", "In", "In", "In", "P", "P", "P", "P", "P", "P", "Ga", "Ga", "Ga", "Ga", "Ga", "Ga", "P", "P", "P", "P", "P", "P", "Al", "Al", "Cu", "Cu", "Cu", "Cu", "Cu", "Cu", "Cu", "Al", "Al", "Al", "Al", "Al", "Cu", "Cu", "Al", "Al", "Al", "Al", "Al", "Cu", "Cu", "Cu", "Cu", "Cu", "Cu", "Cu", "Cu", "Al", "Al", "Al", "Al", "Al", "Al", "Cu", "Cu", "Al", "Al", "Al", "Al", "Cu", "Cu", "Cu", "Cu", "Cu", "Cu", "Cu", "Cu", "Al", "Al"], "cartesian_positions_angstrom": [[-7.809, -4.23, -17.009], [-4.062, -0.11, -17.039], [-8.021, -0.063, -17.016], [-6.154, -1.931, -16.943], [-9.95, -6.104, -16.895], [-4.179, -7.906, -16.877], [-5.853, -10.259, -16.903], [-6.017, -6.114, -16.858], [-1.764, -1.835, -16.595], [-7.671, -7.897, -16.478], [-10.011, -8.314, -15.79], [-4.016, -2.42, -15.701], [-2.095, -4.121, -15.652], [-8.159, -10.155, -15.634], [-5.946, -4.033, -15.475], [-3.909, -10.014, -15.422], [-10.006, -11.919, -15.403], [-4.003, -5.744, -15.347], [-0.384, -0.326, -14.618], [-3.189, -0.137, -14.526], [-8.093, -4.031, -14.33], [-6.135, -6.529, -14.32], [-6.103, -9.221, -14.275], [-9.945, -6.505, -14.14], [-5.994, -1.999, -14.054], [-1.962, -2.197, -14.039], [-9.951, -9.606, -13.844], [-4.04, -6.04, -12.943], [-4.101, -10.022, -12.868], [-3.965, -1.952, -12.783], [-7.998, -6.013, -12.787], [-7.904, -9.985, -12.722], [-8.026, -2.036, -12.704], [-3.967, -4.048, -11.568], [-4.028, -7.978, -11.516], [-4.03, -11.963, -11.401], [-3.984, -0.003, -11.379], [-7.987, -8.018, -11.339], [-7.996, -4.055, -11.312], [-10.045, -7.999, -10.152], [-5.938, -4.01, -10.159], [-2.035, -4.033, -10.141], [-10.016, -11.976, -10.137], [-5.966, -7.973, -10.113], [-1.998, 0.007, -10.09], [-6.0, -1.997, -8.592], [-2.005, -2.022, -8.568], [-10.017, -9.984, -8.562], [-10.018, -6.017, -8.559], [-5.999, -9.98, -8.552], [-5.986, -5.98, -8.552], [-8.01, -10.0, -7.032], [-8.005, -6.002, -7.036], [-4.003, -10.002, -7.019], [-3.999, -6.002, -7.012], [-4.009, -2.002, -7.037], [-7.999, -2.009, -7.043], [-8.004, -8.004, -5.714], [-8.004, -4.002, -5.714], [-4.002, -8.004, -5.714], [-4.002, -4.002, -5.714], [-8.004, -12.006, -5.714], [0.0, 0.0, -5.714], [-10.005, -8.004, -4.406], [-2.001, -4.002, -4.406], [-6.003, -8.004, -4.406], [-6.003, -4.002, -4.406], [-10.005, -12.006, -4.406], [-6.003, -12.006, -4.406], [-10.005, -10.005, -2.857], [-2.001, -6.003, -2.857], [-6.003, -10.005, -2.857], [-6.003, -6.003, -2.857], [-6.003, -2.001, -2.857], [-2.001, -2.001, -2.857], [-8.004, -10.005, -1.308], [-8.004, -6.003, -1.308], [-4.002, -10.005, -1.308], [-4.002, -6.003, -1.308], [-4.002, -2.001, -1.308], [-8.004, -2.001, -1.308], [-8.004, -8.004, 0.0], [-8.004, -4.002, 0.0], [-4.002, -8.004, 0.0], [-4.002, -4.002, 0.0], [-8.004, -12.006, 0.0], [0.0, 0.0, 0.0], [-10.005, -8.004, 1.308], [-2.001, -4.002, 1.308], [-6.003, -8.004, 1.308], [-6.003, -4.002, 1.308], [-10.005, -12.006, 1.308], [-6.003, -12.006, 1.308], [-10.005, -10.005, 2.857], [-2.001, -6.003, 2.857], [-6.003, -10.005, 2.857], [-6.003, -6.003, 2.857], [-6.003, -2.001, 2.857], [-2.001, -2.001, 2.857], [-8.004, -10.005, 4.406], [-8.004, -6.003, 4.406], [-4.002, -10.005, 4.406], [-4.002, -6.003, 4.406], [-4.002, -2.001, 4.406], [-8.004, -2.001, 4.406], [-8.004, -8.004, 5.714], [-8.004, -4.002, 5.714], [-4.002, -8.004, 5.714], [-4.002, -4.002, 5.714], [-8.004, -12.006, 5.714], [0.0, 0.0, 5.714], [-10.003, -8.003, 7.044], [-1.999, -4.023, 7.022], [-6.005, -7.987, 7.023], [-6.003, -3.966, 7.015], [-10.003, -12.018, 7.032], [-6.004, -12.059, 7.004], [-6.016, -10.039, 8.484], [-6.011, -5.954, 8.546], [-10.014, -10.018, 8.572], [-1.993, -2.042, 8.584], [-2.002, -5.998, 8.602], [-5.998, -1.992, 8.614], [-4.058, -10.056, 10.06], [-7.97, -10.07, 10.084], [-4.034, -5.924, 10.126], [-7.98, -5.958, 10.145], [-8.015, -2.045, 10.163], [-3.975, -2.031, 10.17], [-4.163, -8.006, 11.236], [-7.87, -8.035, 11.28], [-0.042, -0.022, 11.41], [-3.926, -0.033, 11.455], [-7.933, -3.991, 11.56], [-4.039, -3.975, 11.566], [-10.057, -8.067, 12.38], [-5.999, -0.091, 12.681], [-6.0, -8.018, 12.822], [-1.977, -3.955, 12.857], [-5.987, -11.969, 12.918], [-5.983, -4.005, 12.934], [-10.028, -9.987, 13.773], [-10.045, -6.191, 13.799], [-5.908, -6.07, 14.053], [-5.986, -1.973, 14.076], [-5.825, -9.922, 14.145], [-1.974, -1.97, 14.132], [-7.878, -0.112, 14.186], [-3.926, -8.09, 14.215], [-7.991, -7.971, 14.265], [-2.097, -4.073, 15.408], [-8.031, -10.113, 15.453], [-5.849, -4.09, 15.524], [-1.96, 0.003, 15.555], [-7.956, -5.957, 15.59], [-9.828, -11.918, 15.63], [-3.812, -5.971, 15.636], [-4.15, -1.857, 15.699], [-3.819, -10.162, 15.809], [-10.168, -7.894, 15.92], [-5.654, -7.666, 16.031], [-7.583, -1.712, 16.051], [-1.966, -2.094, 16.892], [-7.949, -8.117, 17.002], [-8.044, -3.984, 16.956], [-6.027, -10.007, 16.981], [-9.801, -9.979, 17.29], [-3.903, -3.965, 17.14], [-7.869, -11.808, 17.27], [-9.896, -5.752, 17.32], [-4.21, -6.274, 18.108], [-6.223, -0.255, 18.13], [-6.141, -3.827, 18.467], [-4.119, -9.856, 18.55], [-9.937, -7.99, 18.606], [-3.968, -1.992, 18.511], [-7.968, -1.96, 18.499], [-5.951, -7.999, 18.538], [-1.804, -0.143, 18.6], [-7.788, -6.108, 18.534], [-7.667, -9.746, 18.959], [-1.704, -3.69, 18.887], [-4.045, -4.181, 19.769], [-9.999, -10.229, 19.847], [-2.11, -5.991, 19.884], [-8.099, -12.037, 19.901], [-11.878, -11.972, 20.056], [-5.868, -5.985, 20.01], [-5.952, -1.818, 20.082], [-3.972, -7.816, 20.113], [-6.308, -8.275, 21.003], [-8.309, -2.259, 20.977]]}, "structure_relaxed_in_r2scan": {"lattice_angstrom": [[-8.004, 0.0, 0.0], [-4.002, -12.006, 0.0], [-1.995, -3.902, 38.446]], "species": ["Al", "Al", "Cu", "Al", "Al", "Al", "Al", "Cu", "Al", "Al", "Cu", "Cu", "Cu", "Cu", "Cu", "Cu", "Cu", "Cu", "Al", "Al", "Al", "Al", "Al", "Al", "Al", "Cu", "Al", "P", "P", "P", "P", "P", "P", "Ga", "Ga", "Ga", "Ga", "Ga", "Ga", "P", "P", "P", "P", "P", "P", "In", "In", "In", "In", "In", "In", "P", "P", "P", "P", "P", "P", "Ga", "Ga", "Ga", "Ga", "Ga", "Ga", "P", "P", "P", "P", "P", "P", "In", "In", "In", "In", "In", "In", "P", "P", "P", "P", "P", "P", "Ga", "Ga", "Ga", "Ga", "Ga", "Ga", "P", "P", "P", "P", "P", "P", "In", "In", "In", "In", "In", "In", "P", "P", "P", "P", "P", "P", "Ga", "Ga", "Ga", "Ga", "Ga", "Ga", "P", "P", "P", "P", "P", "P", "In", "In", "In", "In", "In", "In", "P", "P", "P", "P", "P", "P", "Ga", "Ga", "Ga", "Ga", "Ga", "Ga", "P", "P", "P", "P", "P", "P", "Al", "Al", "Cu", "Cu", "Cu", "Cu", "Cu", "Cu", "Cu", "Al", "Al", "Al", "Al", "Al", "Cu", "Cu", "Al", "Al", "Al", "Al", "Al", "Cu", "Cu", "Cu", "Cu", "Cu", "Cu", "Cu", "Cu", "Al", "Al", "Al", "Al", "Al", "Al", "Cu", "Cu", "Al", "Al", "Al", "Al", "Cu", "Cu", "Cu", "Cu", "Cu", "Cu", "Cu", "Cu", "Al", "Al"], "cartesian_positions_angstrom": [[-7.823, -4.262, -17.075], [-4.099, -0.127, -17.201], [-8.006, -0.054, -17.097], [-6.165, -1.966, -17.011], [-9.964, -6.105, -16.951], [-4.164, -7.917, -16.954], [-5.885, -10.29, -16.947], [-6.024, -6.13, -16.901], [-1.778, -1.805, -16.651], [-7.715, -7.872, -16.546], [-10.013, -8.309, -15.766], [-4.022, -2.411, -15.815], [-2.096, -4.092, -15.704], [-8.185, -10.153, -15.827], [-5.948, -4.044, -15.533], [-3.912, -9.993, -15.501], [-9.954, -11.969, -15.471], [-4.02, -5.743, -15.406], [-0.368, -0.329, -14.736], [-3.271, -0.132, -14.682], [-8.09, -3.996, -14.395], [-6.138, -6.579, -14.376], [-6.19, -9.357, -14.284], [-9.919, -6.374, -14.218], [-5.948, -2.013, -14.074], [-1.957, -2.109, -14.082], [-9.892, -9.915, -13.95], [-4.024, -6.057, -12.976], [-4.068, -10.037, -12.881], [-3.938, -1.954, -12.769], [-7.973, -6.027, -12.822], [-7.932, -9.948, -12.618], [-7.991, -2.018, -12.732], [-3.972, -4.058, -11.584], [-4.038, -7.989, -11.548], [-4.033, -11.964, -11.408], [-3.99, -0.008, -11.366], [-8.012, -7.996, -11.291], [-7.979, -4.047, -11.35], [-10.076, -7.984, -10.132], [-5.935, -4.017, -10.158], [-2.022, -4.033, -10.158], [-10.023, -11.988, -10.118], [-5.964, -7.968, -10.107], [-1.996, 0.002, -10.078], [-5.999, -2.007, -8.592], [-1.999, -2.031, -8.576], [-10.018, -9.987, -8.571], [-10.02, -6.002, -8.562], [-5.999, -9.982, -8.558], [-5.979, -5.98, -8.552], [-8.011, -9.998, -7.028], [-8.003, -6.002, -7.032], [-4.003, -10.0, -7.013], [-3.996, -5.997, -7.001], [-4.004, -2.005, -7.031], [-7.998, -2.012, -7.033], [-8.004, -8.004, -5.714], [-8.004, -4.002, -5.714], [-4.002, -8.004, -5.714], [-4.002, -4.002, -5.714], [-8.004, -12.006, -5.714], [0.0, 0.0, -5.714], [-10.005, -8.004, -4.406], [-2.001, -4.002, -4.406], [-6.003, -8.004, -4.406], [-6.003, -4.002, -4.406], [-10.005, -12.006, -4.406], [-6.003, -12.006, -4.406], [-10.005, -10.005, -2.857], [-2.001, -6.003, -2.857], [-6.003, -10.005, -2.857], [-6.003, -6.003, -2.857], [-6.003, -2.001, -2.857], [-2.001, -2.001, -2.857], [-8.004, -10.005, -1.308], [-8.004, -6.003, -1.308], [-4.002, -10.005, -1.308], [-4.002, -6.003, -1.308], [-4.002, -2.001, -1.308], [-8.004, -2.001, -1.308], [-8.004, -8.004, 0.0], [-8.004, -4.002, 0.0], [-4.002, -8.004, 0.0], [-4.002, -4.002, 0.0], [-8.004, -12.006, 0.0], [0.0, 0.0, 0.0], [-10.005, -8.004, 1.308], [-2.001, -4.002, 1.308], [-6.003, -8.004, 1.308], [-6.003, -4.002, 1.308], [-10.005, -12.006, 1.308], [-6.003, -12.006, 1.308], [-10.005, -10.005, 2.857], [-2.001, -6.003, 2.857], [-6.003, -10.005, 2.857], [-6.003, -6.003, 2.857], [-6.003, -2.001, 2.857], [-2.001, -2.001, 2.857], [-8.004, -10.005, 4.406], [-8.004, -6.003, 4.406], [-4.002, -10.005, 4.406], [-4.002, -6.003, 4.406], [-4.002, -2.001, 4.406], [-8.004, -2.001, 4.406], [-8.004, -8.004, 5.714], [-8.004, -4.002, 5.714], [-4.002, -8.004, 5.714], [-4.002, -4.002, 5.714], [-8.004, -12.006, 5.714], [0.0, 0.0, 5.714], [-10.004, -8.0, 7.038], [-2.001, -4.025, 7.016], [-6.006, -7.981, 7.017], [-6.004, -3.966, 7.016], [-10.005, -12.023, 7.028], [-6.005, -12.062, 7.002], [-6.019, -10.037, 8.481], [-6.014, -5.955, 8.557], [-10.011, -10.019, 8.571], [-2.004, -2.049, 8.588], [-1.999, -6.0, 8.61], [-5.998, -1.994, 8.629], [-4.06, -10.053, 10.049], [-7.97, -10.07, 10.076], [-4.032, -5.914, 10.128], [-7.981, -5.962, 10.154], [-8.025, -2.062, 10.154], [-3.977, -2.029, 10.176], [-4.14, -8.003, 11.225], [-7.873, -8.046, 11.287], [-0.055, -0.032, 11.39], [-3.925, -0.022, 11.46], [-7.936, -4.0, 11.581], [-4.044, -3.971, 11.59], [-10.051, -8.076, 12.409], [-6.018, -0.092, 12.626], [-5.975, -8.01, 12.81], [-1.976, -3.958, 12.88], [-5.983, -11.979, 12.917], [-5.993, -3.994, 12.956], [-10.024, -10.019, 13.797], [-10.031, -6.187, 13.824], [-5.932, -6.077, 14.065], [-6.003, -1.934, 14.074], [-5.838, -9.918, 14.138], [-1.957, -1.957, 14.15], [-7.853, -0.053, 14.194], [-3.94, -8.101, 14.26], [-7.94, -7.975, 14.294], [-2.083, -4.054, 15.435], [-8.047, -10.11, 15.496], [-5.86, -4.064, 15.519], [-1.964, 0.027, 15.575], [-7.946, -5.959, 15.626], [-9.824, -11.925, 15.684], [-3.815, -5.979, 15.636], [-4.147, -1.834, 15.708], [-3.808, -10.162, 15.845], [-10.145, -7.909, 15.946], [-5.654, -7.63, 16.071], [-7.609, -1.706, 16.02], [-1.946, -2.073, 16.917], [-7.932, -8.112, 17.041], [-8.043, -3.972, 16.96], [-6.012, -9.976, 16.997], [-9.81, -9.984, 17.34], [-3.912, -3.954, 17.116], [-7.875, -11.786, 17.308], [-9.912, -5.739, 17.332], [-4.188, -6.271, 18.116], [-6.229, -0.249, 18.149], [-6.118, -3.831, 18.443], [-4.11, -9.848, 18.595], [-9.917, -7.98, 18.635], [-3.948, -1.984, 18.514], [-7.955, -1.949, 18.486], [-5.944, -8.001, 18.566], [-1.789, -0.118, 18.607], [-7.802, -6.085, 18.544], [-7.666, -9.749, 18.981], [-1.692, -3.682, 18.89], [-3.996, -4.181, 19.785], [-9.967, -10.248, 19.879], [-2.075, -5.992, 19.929], [-8.061, -12.04, 19.962], [-11.882, -11.961, 20.095], [-5.86, -5.986, 19.979], [-5.952, -1.785, 20.08], [-3.959, -7.795, 20.143], [-6.284, -8.27, 21.024], [-8.285, -2.239, 20.99]]}}, {"contact_face": "(31-1)", "contact_strains_percent": [0.9, -0.8], "area_angstrom2": 96.1, "formula": "Al49Cu48Ga30In24P61", "electron_barrier_eV": 0.65, "hole_barrier_eV": 1.09, "interface_energy_J_per_m2": 0.79, "rough_electron_barriers_at_the_semiconductors_upper_and_lower_faces_from_the_field_in_its_middle_eV": [0.57, 0.73], "k_mesh": [4, 2, 1], "largest_force_eV_per_angstrom": 0.043, "relaxation_settled": true, "thickest_mixed_layer_angstrom": 1.2, "contact_atoms": 97, "contact_atoms_over_3.6_angstrom_from_the_semiconductors": 66, "structure_from_the_learned_potential": {"lattice_angstrom": [[-8.004, 0.0, 0.0], [-4.002, -12.006, 0.0], [2.395, 4.07, 41.175]], "species": ["Al", "Cu", "Al", "Cu", "Cu", "Cu", "Al", "Al", "Al", "Al", "Al", "Cu", "Cu", "Cu", "Al", "Cu", "Cu", "Al", "Cu", "Cu", "Cu", "Al", "Al", "Al", "Al", "P", "P", "P", "P", "P", "P", "Ga", "Ga", "Ga", "Ga", "Ga", "Ga", "P", "P", "P", "P", "P", "P", "In", "In", "In", "In", "In", "In", "P", "P", "P", "P", "P", "P", "Ga", "Ga", "Ga", "Ga", "Ga", "Ga", "P", "P", "P", "P", "P", "P", "In", "In", "In", "In", "In", "In", "P", "P", "P", "P", "P", "P", "Ga", "Ga", "Ga", "Ga", "Ga", "Ga", "P", "P", "P", "P", "P", "P", "In", "In", "In", "In", "In", "In", "P", "P", "P", "P", "P", "P", "Ga", "Ga", "Ga", "Ga", "Ga", "Ga", "P", "P", "P", "P", "P", "P", "In", "In", "In", "In", "In", "In", "P", "P", "P", "P", "P", "P", "Ga", "Ga", "Ga", "Ga", "Ga", "Ga", "P", "P", "P", "P", "P", "P", "Al", "Al", "Al", "Cu", "Al", "Cu", "Cu", "Cu", "Al", "Al", "P", "Cu", "Cu", "Cu", "Al", "Cu", "Al", "Cu", "Cu", "Al", "Al", "Al", "Al", "Cu", "Cu", "Cu", "Cu", "Al", "Al", "Al", "Al", "Cu", "Cu", "Al", "Al", "Cu", "Cu", "Cu", "Cu", "Al", "Al", "Al", "Al", "Cu", "Cu", "Cu", "Cu", "Al", "Al", "Al", "Al", "Cu", "Cu", "Al", "Al", "Cu", "Cu", "Cu", "Cu", "Al", "Al", "Al", "Al", "Cu", "Cu", "Cu", "Cu", "Al", "Al", "Al", "Al", "Cu", "Cu"], "cartesian_positions_angstrom": [[-8.145, -4.042, -16.996], [-4.064, -4.089, -16.889], [-10.115, -10.056, -16.892], [-6.099, -10.069, -16.8], [-8.108, -11.655, -16.55], [-6.135, -5.655, -16.508], [-6.41, -0.529, -16.016], [-1.56, -0.247, -15.988], [-8.292, -6.717, -15.892], [-3.795, -6.344, -15.727], [-5.958, -3.376, -15.528], [-5.929, -7.959, -15.543], [-10.184, -8.153, -15.51], [-3.959, -1.957, -15.361], [-8.001, -9.336, -15.325], [-4.073, -9.901, -15.271], [-8.19, -2.189, -15.396], [-2.279, -3.899, -15.252], [-7.952, -4.566, -14.594], [-9.937, -10.686, -14.254], [-9.981, -6.034, -14.051], [-6.024, -6.075, -13.958], [-5.976, -10.61, -13.896], [-2.0, -1.344, -13.73], [-6.047, -1.213, -13.64], [-3.867, -10.036, -12.905], [-8.085, -10.069, -12.878], [-3.933, -5.984, -12.822], [-8.069, -5.996, -12.699], [-4.023, -2.021, -12.707], [-8.024, -2.013, -12.606], [-3.975, -8.03, -11.562], [-8.019, -8.083, -11.486], [-4.004, -11.917, -11.398], [-4.004, -4.075, -11.409], [-8.002, -11.975, -11.384], [-8.003, -4.059, -11.318], [-5.984, -8.032, -10.208], [-10.014, -8.018, -10.174], [-10.004, -11.98, -10.09], [-6.002, -11.961, -10.094], [-2.024, -3.99, -10.087], [-5.98, -4.003, -10.085], [-6.002, -6.051, -8.594], [-10.01, -6.028, -8.579], [-5.999, -1.987, -8.552], [-6.006, -9.958, -8.559], [-10.006, -9.97, -8.555], [-2.006, -1.975, -8.558], [-8.005, -9.996, -7.017], [-8.002, -6.012, -7.038], [-4.005, -9.999, -7.019], [-4.007, -6.016, -7.032], [-4.001, -1.996, -7.013], [-8.007, -1.999, -7.021], [-8.004, -8.004, -5.714], [-8.004, -4.002, -5.714], [-4.002, -8.004, -5.714], [-4.002, -4.002, -5.714], [-8.004, -12.006, -5.714], [0.0, 0.0, -5.714], [-10.005, -8.004, -4.406], [-2.001, -4.002, -4.406], [-6.003, -8.004, -4.406], [-6.003, -4.002, -4.406], [-10.005, -12.006, -4.406], [-6.003, -12.006, -4.406], [-10.005, -10.005, -2.857], [-2.001, -6.003, -2.857], [-6.003, -10.005, -2.857], [-6.003, -6.003, -2.857], [-6.003, -2.001, -2.857], [-2.001, -2.001, -2.857], [-8.004, -10.005, -1.308], [-8.004, -6.003, -1.308], [-4.002, -10.005, -1.308], [-4.002, -6.003, -1.308], [-4.002, -2.001, -1.308], [-8.004, -2.001, -1.308], [-8.004, -8.004, 0.0], [-8.004, -4.002, 0.0], [-4.002, -8.004, 0.0], [-4.002, -4.002, 0.0], [-8.004, -12.006, 0.0], [0.0, 0.0, 0.0], [-10.005, -8.004, 1.308], [-2.001, -4.002, 1.308], [-6.003, -8.004, 1.308], [-6.003, -4.002, 1.308], [-10.005, -12.006, 1.308], [-6.003, -12.006, 1.308], [-10.005, -10.005, 2.857], [-2.001, -6.003, 2.857], [-6.003, -10.005, 2.857], [-6.003, -6.003, 2.857], [-6.003, -2.001, 2.857], [-2.001, -2.001, 2.857], [-8.004, -10.005, 4.406], [-8.004, -6.003, 4.406], [-4.002, -10.005, 4.406], [-4.002, -6.003, 4.406], [-4.002, -2.001, 4.406], [-8.004, -2.001, 4.406], [-8.004, -8.004, 5.714], [-8.004, -4.002, 5.714], [-4.002, -8.004, 5.714], [-4.002, -4.002, 5.714], [-8.004, -12.006, 5.714], [0.0, 0.0, 5.714], [-10.001, -8.021, 7.037], [-1.999, -3.991, 7.02], [-6.006, -8.013, 7.028], [-6.005, -3.968, 7.019], [-10.004, -12.031, 7.027], [-6.002, -12.034, 7.018], [-6.013, -5.975, 8.518], [-9.996, -5.992, 8.541], [-6.008, -10.037, 8.545], [-10.006, -10.04, 8.569], [-2.01, -2.009, 8.594], [-6.001, -1.996, 8.62], [-4.015, -5.967, 10.061], [-4.019, -10.106, 10.106], [-7.993, -10.076, 10.119], [-7.991, -5.944, 10.116], [-8.02, -2.009, 10.174], [-3.992, -1.988, 10.18], [-4.019, -8.024, 11.202], [-7.977, -8.011, 11.247], [-3.995, -4.007, 11.434], [-8.034, -3.975, 11.504], [-0.066, -0.055, 11.547], [-3.99, -0.018, 11.566], [-10.025, -8.006, 12.527], [-5.981, -8.018, 12.629], [-6.042, -0.063, 12.809], [-5.954, -3.965, 12.854], [-2.027, -4.036, 12.882], [-2.017, -0.058, 12.948], [-10.238, -9.925, 13.865], [-5.762, -6.065, 14.03], [-2.08, -6.228, 14.062], [-5.798, -1.981, 14.13], [-5.95, -9.938, 14.122], [-2.236, -2.066, 14.157], [-7.828, -7.817, 14.351], [-4.058, -8.076, 14.327], [-4.19, -3.685, 14.717], [-7.958, -2.5, 15.091], [-8.216, -10.037, 15.117], [-1.816, -4.208, 15.443], [-1.758, -0.064, 15.512], [-3.94, -10.28, 15.507], [-6.15, -0.1, 15.558], [-3.916, -5.927, 15.677], [-7.924, -5.875, 15.697], [-4.022, -1.498, 15.998], [-5.941, -7.39, 16.171], [-3.578, -8.121, 16.78], [-1.802, -2.082, 16.922], [-8.027, -8.51, 16.961], [-5.994, -2.63, 16.922], [-5.772, -9.842, 17.093], [-9.979, -10.103, 17.087], [-3.764, -3.883, 17.163], [-8.015, -4.007, 17.182], [-7.613, -11.438, 17.396], [-5.694, -5.31, 17.504], [-2.155, -5.751, 17.471], [-4.182, -11.736, 17.46], [-5.774, -0.391, 18.151], [-7.82, -6.352, 18.216], [-5.809, -7.964, 18.58], [-3.896, -1.983, 18.598], [-7.874, -1.93, 18.531], [-9.838, -7.972, 18.543], [-1.891, -3.527, 18.947], [-3.853, -9.527, 18.876], [-9.481, -10.193, 19.557], [-7.544, -4.151, 19.662], [-3.984, -4.628, 19.703], [-6.001, -10.588, 19.602], [-11.702, -11.874, 19.94], [-9.708, -5.878, 19.978], [-5.939, -6.068, 20.018], [-3.898, -0.078, 20.033], [-1.632, -1.329, 20.309], [-3.616, -7.363, 20.307], [-8.084, -7.766, 20.312], [-6.103, -1.769, 20.309], [-3.742, -2.419, 21.069], [-5.752, -8.422, 21.083], [-3.805, -9.993, 21.376], [-1.78, -3.972, 21.424], [-5.77, -3.984, 21.4], [-7.753, -9.989, 21.377], [-7.821, -5.545, 21.772], [-9.806, -11.549, 21.689], [-3.477, -0.176, 22.55], [-5.464, -6.18, 22.527], [-9.952, -6.585, 22.528], [-7.926, -0.604, 22.514], [-5.627, -1.904, 22.796], [-7.639, -7.879, 22.779], [-3.858, -8.081, 22.816], [-1.856, -2.072, 22.87], [-7.57, -3.359, 23.108], [-9.577, -9.38, 23.052], [-6.067, -9.777, 23.27], [-4.011, -3.809, 23.167], [-1.672, -4.407, 23.909], [-3.706, -10.4, 23.88]]}, "structure_relaxed_in_r2scan": {"lattice_angstrom": [[-8.004, 0.0, 0.0], [-4.002, -12.006, 0.0], [2.433, 4.094, 41.235]], "species": ["Al", "Cu", "Al", "Cu", "Cu", "Cu", "Al", "Al", "Al", "Al", "Al", "Cu", "Cu", "Cu", "Al", "Cu", "Cu", "Al", "Cu", "Cu", "Cu", "Al", "Al", "Al", "Al", "P", "P", "P", "P", "P", "P", "Ga", "Ga", "Ga", "Ga", "Ga", "Ga", "P", "P", "P", "P", "P", "P", "In", "In", "In", "In", "In", "In", "P", "P", "P", "P", "P", "P", "Ga", "Ga", "Ga", "Ga", "Ga", "Ga", "P", "P", "P", "P", "P", "P", "In", "In", "In", "In", "In", "In", "P", "P", "P", "P", "P", "P", "Ga", "Ga", "Ga", "Ga", "Ga", "Ga", "P", "P", "P", "P", "P", "P", "In", "In", "In", "In", "In", "In", "P", "P", "P", "P", "P", "P", "Ga", "Ga", "Ga", "Ga", "Ga", "Ga", "P", "P", "P", "P", "P", "P", "In", "In", "In", "In", "In", "In", "P", "P", "P", "P", "P", "P", "Ga", "Ga", "Ga", "Ga", "Ga", "Ga", "P", "P", "P", "P", "P", "P", "Al", "Al", "Al", "Cu", "Al", "Cu", "Cu", "Cu", "Al", "Al", "P", "Cu", "Cu", "Cu", "Al", "Cu", "Al", "Cu", "Cu", "Al", "Al", "Al", "Al", "Cu", "Cu", "Cu", "Cu", "Al", "Al", "Al", "Al", "Cu", "Cu", "Al", "Al", "Cu", "Cu", "Cu", "Cu", "Al", "Al", "Al", "Al", "Cu", "Cu", "Cu", "Cu", "Al", "Al", "Al", "Al", "Cu", "Cu", "Al", "Al", "Cu", "Cu", "Cu", "Cu", "Al", "Al", "Al", "Al", "Cu", "Cu", "Cu", "Cu", "Al", "Al", "Al", "Al", "Cu", "Cu"], "cartesian_positions_angstrom": [[-8.168, -4.107, -17.092], [-4.061, -4.121, -16.972], [-10.145, -10.091, -16.937], [-6.11, -10.129, -16.828], [-8.141, -11.691, -16.649], [-6.128, -5.711, -16.594], [-6.447, -0.522, -16.006], [-1.741, -0.367, -16.022], [-8.306, -6.762, -15.948], [-3.786, -6.384, -15.811], [-5.978, -3.436, -15.617], [-5.934, -8.0, -15.573], [-10.203, -8.172, -15.56], [-3.963, -1.971, -15.473], [-8.031, -9.385, -15.387], [-4.063, -9.934, -15.309], [-8.214, -2.23, -15.63], [-2.259, -3.914, -15.324], [-7.961, -4.597, -14.675], [-9.976, -10.696, -14.245], [-9.971, -6.071, -14.104], [-5.998, -6.055, -14.024], [-5.979, -10.647, -13.985], [-1.901, -1.581, -13.774], [-6.056, -1.515, -13.725], [-3.895, -10.066, -12.912], [-8.086, -10.109, -12.938], [-3.917, -5.96, -12.863], [-8.043, -5.961, -12.755], [-3.978, -1.968, -12.651], [-7.982, -1.935, -12.43], [-3.994, -8.021, -11.608], [-8.016, -8.082, -11.556], [-3.99, -11.875, -11.308], [-3.98, -4.057, -11.428], [-8.011, -11.958, -11.356], [-7.989, -4.047, -11.307], [-5.996, -8.017, -10.236], [-10.014, -8.013, -10.219], [-9.986, -11.939, -10.038], [-6.016, -11.93, -10.058], [-2.014, -4.002, -10.075], [-5.958, -4.009, -10.08], [-5.995, -6.051, -8.602], [-10.006, -6.042, -8.592], [-5.993, -1.989, -8.557], [-6.011, -9.923, -8.555], [-9.996, -9.925, -8.545], [-2.003, -1.975, -8.563], [-8.001, -9.983, -7.002], [-7.998, -6.016, -7.038], [-4.004, -9.989, -7.015], [-4.001, -6.021, -7.03], [-3.997, -1.996, -7.008], [-8.002, -1.998, -7.019], [-8.004, -8.004, -5.714], [-8.004, -4.002, -5.714], [-4.002, -8.004, -5.714], [-4.002, -4.002, -5.714], [-8.004, -12.006, -5.714], [0.0, 0.0, -5.714], [-10.005, -8.004, -4.406], [-2.001, -4.002, -4.406], [-6.003, -8.004, -4.406], [-6.003, -4.002, -4.406], [-10.005, -12.006, -4.406], [-6.003, -12.006, -4.406], [-10.005, -10.005, -2.857], [-2.001, -6.003, -2.857], [-6.003, -10.005, -2.857], [-6.003, -6.003, -2.857], [-6.003, -2.001, -2.857], [-2.001, -2.001, -2.857], [-8.004, -10.005, -1.308], [-8.004, -6.003, -1.308], [-4.002, -10.005, -1.308], [-4.002, -6.003, -1.308], [-4.002, -2.001, -1.308], [-8.004, -2.001, -1.308], [-8.004, -8.004, 0.0], [-8.004, -4.002, 0.0], [-4.002, -8.004, 0.0], [-4.002, -4.002, 0.0], [-8.004, -12.006, 0.0], [0.0, 0.0, 0.0], [-10.005, -8.004, 1.308], [-2.001, -4.002, 1.308], [-6.003, -8.004, 1.308], [-6.003, -4.002, 1.308], [-10.005, -12.006, 1.308], [-6.003, -12.006, 1.308], [-10.005, -10.005, 2.857], [-2.001, -6.003, 2.857], [-6.003, -10.005, 2.857], [-6.003, -6.003, 2.857], [-6.003, -2.001, 2.857], [-2.001, -2.001, 2.857], [-8.004, -10.005, 4.406], [-8.004, -6.003, 4.406], [-4.002, -10.005, 4.406], [-4.002, -6.003, 4.406], [-4.002, -2.001, 4.406], [-8.004, -2.001, 4.406], [-8.004, -8.004, 5.714], [-8.004, -4.002, 5.714], [-4.002, -8.004, 5.714], [-4.002, -4.002, 5.714], [-8.004, -12.006, 5.714], [0.0, 0.0, 5.714], [-10.004, -8.02, 7.037], [-2.002, -3.994, 7.018], [-6.008, -8.011, 7.026], [-6.007, -3.963, 7.015], [-10.004, -12.028, 7.028], [-6.006, -12.034, 7.013], [-6.03, -5.971, 8.522], [-9.998, -5.994, 8.556], [-6.012, -10.039, 8.548], [-10.006, -10.037, 8.583], [-2.019, -2.012, 8.597], [-6.006, -1.996, 8.63], [-4.031, -5.957, 10.058], [-4.026, -10.104, 10.107], [-7.989, -10.071, 10.126], [-7.997, -5.938, 10.122], [-8.033, -2.009, 10.167], [-3.996, -1.995, 10.184], [-4.046, -8.016, 11.201], [-7.988, -8.005, 11.275], [-4.019, -4.012, 11.459], [-8.039, -3.966, 11.517], [-0.071, -0.064, 11.549], [-3.991, -0.018, 11.566], [-10.052, -7.99, 12.512], [-5.98, -8.0, 12.679], [-6.041, -0.069, 12.802], [-5.988, -3.948, 12.866], [-2.038, -4.064, 12.89], [-2.02, -0.054, 12.939], [-10.279, -9.923, 13.822], [-5.764, -6.016, 14.07], [-2.067, -6.234, 14.098], [-5.825, -1.986, 14.143], [-5.962, -9.958, 14.162], [-2.246, -2.063, 14.11], [-7.849, -7.788, 14.394], [-4.098, -8.075, 14.39], [-4.183, -3.66, 14.778], [-7.992, -2.324, 15.185], [-8.244, -10.013, 15.049], [-1.793, -4.166, 15.454], [-1.712, -0.094, 15.541], [-3.928, -10.266, 15.514], [-6.08, -0.045, 15.555], [-3.91, -5.907, 15.693], [-7.921, -5.854, 15.722], [-3.99, -1.472, 16.016], [-5.922, -7.398, 16.203], [-3.582, -8.086, 16.826], [-1.823, -2.074, 16.972], [-8.016, -8.527, 16.951], [-5.972, -2.605, 16.902], [-5.749, -9.85, 17.102], [-9.998, -10.071, 17.13], [-3.754, -3.875, 17.195], [-7.977, -3.986, 17.179], [-7.626, -11.386, 17.378], [-5.675, -5.311, 17.519], [-2.144, -5.734, 17.476], [-4.148, -11.746, 17.449], [-5.769, -0.388, 18.162], [-7.821, -6.345, 18.223], [-5.815, -7.974, 18.6], [-3.887, -1.971, 18.616], [-7.853, -1.929, 18.523], [-9.815, -7.964, 18.562], [-1.859, -3.528, 18.974], [-3.834, -9.526, 18.867], [-9.452, -10.191, 19.561], [-7.536, -4.158, 19.674], [-3.97, -4.633, 19.693], [-5.975, -10.605, 19.615], [-11.682, -11.883, 19.934], [-9.702, -5.889, 19.982], [-5.923, -6.078, 20.022], [-3.887, -0.072, 20.035], [-1.641, -1.32, 20.319], [-3.624, -7.354, 20.3], [-8.076, -7.751, 20.337], [-6.086, -1.781, 20.307], [-3.746, -2.444, 21.078], [-5.768, -8.432, 21.089], [-3.794, -9.993, 21.359], [-1.766, -3.994, 21.431], [-5.76, -3.999, 21.402], [-7.751, -9.988, 21.383], [-7.798, -5.556, 21.775], [-9.776, -11.553, 21.676], [-3.455, -0.18, 22.547], [-5.464, -6.194, 22.54], [-9.927, -6.618, 22.529], [-7.904, -0.64, 22.474], [-5.618, -1.939, 22.797], [-7.64, -7.894, 22.805], [-3.836, -8.083, 22.795], [-1.839, -2.088, 22.873], [-7.573, -3.386, 23.12], [-9.563, -9.388, 23.115], [-6.049, -9.778, 23.254], [-4.009, -3.851, 23.184], [-1.683, -4.428, 23.918], [-3.707, -10.458, 23.801]]}}], "notes_on_the_results": {"notes": ["in cells 1, 2, 3 and 4 the two interfaces together are rich in the semiconductor's anions, as the search could choose among a face's endings and add atoms; a real contact with fewer to draw on could have another barrier", "the chemical potentials given are in the middle of the range that the two crystals allow; the search could add or remove atoms at those, as if from a reservoir, and the interface energy includes what that gained; had the two crystals been their only source, with pure elements left over, the same cells would give about 1.0 J/m², or less if those elements reacted in turn"]}, "run_times": ["structure search with the learned potential PET-MAD, 8 runs (165 to 229 atoms): 818 to 1,272 s each on 16 vCPUs (AMD EPYC).", "r²SCAN relaxation in our DFT code, 4 runs (192 to 229 atoms): 260 to 593 s each on 16 vCPUs (Intel Xeon).", "r²SCAN single point in our DFT code (229 atoms): 376 s on 60 vCPUs (AMD EPYC).", "r²SCAN single point in our DFT code, 2 runs (192 to 206 atoms): 189 to 200 s each on 16 vCPUs (AMD EPYC).", "r²SCAN single point in our DFT code (212 atoms): 169 s on 60 vCPUs (AMD EPYC)."]}